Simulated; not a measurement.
{"formula": "PbFe2PaO8", "space_group": "I-4m2", "property": "orbital make-up of the electronic states", "method": {"name": "r²SCAN+U (U = 2.5 eV on Fe), with Löwdin's projections of the states", "program": "our DFT code", "known_error": "In our tests on eleven compounds of Cr to Ni, VASP's U, which acts on other orbitals than our DFT code's, gave the d states 1 to 9 points more of the valence edge, in one made the lowest empty state another band's, and moved the d states' centre up by up to 0.4 eV and the anion's p down by up to 0.6 in the five where those were compared, while another choice of orbitals often changes a share by 10 to 60% of itself."}, "notes": ["Our DFT code projects the states on free atoms' orbitals, made orthogonal by Löwdin's method, and our own script averages over energy, so counts and shares are approximate.", "A shell's centre is the mean energy of the middle 80% of its filled states, over all its element's atoms, and its marks are the means around their 10% and 90% points. Its count includes its share of the bonds, so a formally empty shell has one too.", "What a shell has below the lowest energy that is counted, as in the 2s bands of N, O and F, is left out, so its count can be short.", "Energies are from the Fermi level, and states are counted down to −12 eV, or −17 for Pb 6s. A shell may have gaps between its marks, so its centre is a mean and needn't be a level. Weight in a distant band can pull a mark far out, and the centre too.", "The U lowers the filled states of the shell that it acts on and raises the empty ones, so these figures depend on its size.", "In reality the 5f states of Pa are much changed by spin–orbit coupling and by correlation, which are left out, so their figures are only a rough guide.", "Densities of states are of both spins, and are converged to about 5%, except beside narrow peaks and in dips. Those at the Fermi level are averaged over about 0.1 eV, so beside a steep edge they take in its tail.", "The rest of the states lies in shells that aren't named, such as most elements' outer s, or in no orbital, as between the atoms. Most metals' empty p shells aren't projected on, so their neighbours' counts and shares take in part of that weight.", "The d shell of Pa is wide enough to take in part of the neighbours' states, so its weight in the filled states and at the Fermi level can be too high.", "These states are calculated without spin–orbit coupling, which would split Pb 6p.", "The remaining notes are on the crystal's structure and ground state.", "Few compounds of Pa have been made, so a missing competing phase is likelier than usual.", "r²SCAN+U can choose the wrong magnetic order, or give one to a crystal that really has none."], "caution": "The crystal's structure or ground state is in some doubt; see the notes after the results.", "structure": {"cell": {"a": 6.847, "c": 6.768}, "sites": [["Pb", "2a", 0, 0, 0], ["Fe", "2b", 0, 0, 0.5], ["Fe", "2c", 0, 0.5, 0.25], ["Pa", "2d", 0, 0.5, 0.75], ["O", "8i", 0.1908, 0, 0.3109], ["O", "8i", 0.3128, 0, 0.9446]], "relaxed_in": "r²SCAN+U (U = 2.5 eV on Fe)", "starting_structure": "a calculated one from the Alexandria database"}, "values": {"filled_shells": {"Pb 6s": {"electrons_per_atom": 1.0, "centre_eV": -7.15, "lower_mark_eV": -8.7, "upper_mark_eV": -3.0}, "Pb 6p": {"electrons_per_atom": 0.8, "centre_eV": -3.98, "lower_mark_eV": -6.0, "upper_mark_eV": -1.9}, "Fe 3d": {"electrons_per_atom": 5.7, "centre_eV": -5.19, "lower_mark_eV": -6.6, "upper_mark_eV": -1.4}, "Pa 6d": {"electrons_per_atom": 1.5, "centre_eV": -3.51, "lower_mark_eV": -5.8, "upper_mark_eV": -1.8}, "Pa 5f": {"electrons_per_atom": 1.4, "centre_eV": -2.25, "lower_mark_eV": -4.2, "upper_mark_eV": -0.8}, "O 2p": {"electrons_per_atom": 4.8, "centre_eV": -2.43, "lower_mark_eV": -5.2, "upper_mark_eV": -0.8}}, "states_at_the_fermi_level_per_eV_per_atom": 0.37, "mean_states_per_eV_per_atom_in_ranges_from_the_fermi_level": {"−1.5 to 0 eV": 0.74, "−0.3 to 0 eV": 0.39, "0 to 0.3 eV": 0.25, "0 to 1.5 eV": 0.069}, "shares_at_the_fermi_level_percent": {"O 2p": 72, "Fe 3d": 17, "Pa 5f": 5, "Pa 6d": 1, "Pb 6p": 1, "the rest": 5}, "states_at_the_fermi_level_per_eV_per_atom_of_its_element": {"Pb 6s": 0.008, "Pb 6p": 0.022, "Fe 3d": 0.37, "Pa 6d": 0.027, "Pa 5f": 0.21, "O 2p": 0.4}}, "ground_state": {"method": "r²SCAN+U", "program": "our DFT code", "energy_above_hull_meV_per_atom": 181, "magnetic_order": "ferrimagnetic"}, "notes_on_the_results": {"notes": ["Within 1.5 eV of the Fermi level the density of states, per eV and atom and averaged over about 0.1 eV, is highest (1.20) at −1.00 eV. Unaveraged, it is under 0.002, as in a gap or a very light band, from about +0.48 to +0.88 eV.", "The remaining notes are on the crystal's structure and ground state.", "Its opposed Fe moments are equal, as in an antiferromagnet, and it counts as ferrimagnetic only because no symmetry relates their sites.", "The electrons with a U may settle in several states, and this is the lowest that a search found in this cell.", "The ground state's Fermi level lies about 0.5 eV below a gap of about 0.4 eV, with 1 hole between them for every 12 atoms.", "The crystal comes out as a metal with its U, which suits insulators: a U favours moments, and an order of charges or orbitals that would open a gap can be missed."]}, "run_times": {"this_property": ["Our DFT code, r²SCAN+U single point with density of states (12 atoms, 8×8×8 k-mesh, 14×14×14 k-mesh for the density of states, spin-polarised): 74 s on 16 vCPUs (Intel Xeon)."]}}